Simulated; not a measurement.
{"formula": "Ac2ScInO6", "space_group": "P2_1/c", "property": "spin–orbit splittings at the band edges", "method": {"name": "r²SCAN with spin–orbit coupling", "program": "dft", "known_error": "In our tests on 11 semiconductors with no atom heavier than tellurium, r²SCAN's split-off energies were typically 5% under the measured ones (in Carrier and Wei, arXiv:cond-mat/0403409), while its gaps are usually too narrow, and its spin splittings have had only one test against measurement (Sakano et al., arXiv:1205.3005)."}, "notes": ["The bands, and so the gap, were made self-consistent with spin–orbit coupling, with no atom moved.", "The crystal has an inversion, which with time reversal keeps every level twofold, so no band's spins are split.", "Coordinates of k are in the reciprocal axes of the conventional cell.", "The remaining notes are on the crystal's structure and ground state.", "The gap in r²SCAN is typically 20 to 30% too narrow, by our tests."], "values": {"r²SCAN_gap_without_the_coupling_eV": 4.64, "r²SCAN_gap_with_the_coupling_eV": 4.63, "valence_top_at": "zone-boundary point k = (0.5, 0, 0)", "conduction_bottom_at": "Γ", "valence_spin_splitting_meV": 0, "valence_spin_splitting_coefficient_α_eV_Å": 0, "conduction_spin_splitting_meV": 0, "conduction_spin_splitting_coefficient_α_eV_Å": 0}, "structure": {"cell": {"a": 5.842, "b": 5.912, "c": 10.135, "beta": 125.13}, "sites": [["Sc", "2a", 0, 0, 0], ["In", "2d", 0.5, 0, 0.5], ["Ac", "4e", 0.2414, 0.0377, 0.7502], ["O", "4e", 0.1593, 0.2144, 0.4529], ["O", "4e", 0.2403, 0.7066, 0.4546], ["O", "4e", 0.3317, 0.0256, 0.2459]], "relaxed_in": "r²SCAN", "starting_structure": "a calculated one from the Alexandria database"}, "ground_state": {"method": "r²SCAN", "program": "dft", "energy_above_hull_meV_per_atom": 0, "magnetic_order": "none"}, "notes_on_the_results": {"notes": ["Without the coupling, neither edge is a threefold level that lies clear of the other bands, so no split-off energy is given."]}, "run_times": {"this_property": ["r²SCAN+SOC single point with band energies (20 atoms, 36 k-points, with a search for the band edges over many further k-points): 8.9 min on 16 vCPUs (Intel Xeon)."]}}